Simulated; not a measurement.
{"material": "amorphous In₆₄Ge₃₀Sn₆ oxide", "nominal_atomic_percent": {"Ge": 11.19, "In": 23.88, "O": 62.69, "Sn": 2.24}, "how_its_cells_were_made": "The learned potential PET-MAD-S 1.6 cooled 6 melts of about 100 atoms (starting temperature 3500 to 3900 K) at 77 to 86 K/ps, with its pressure corrected to DFT's, to 45% of their starting temperature, and then to 300 K in a few ps. VASP, in r²SCAN+rVV10 without spin, then relaxed each glass's atoms and volume at 0 K. Springs kept the hot anions from pairing. So fast a quench leaves more disorder than a real glass has, and the composition may really crystallise or unmix.", "cell": "Number 4 of 6. One cell's values scatter about the glass's.", "atoms_in_the_cell": {"Ge": 12, "In": 24, "O": 64, "Sn": 2}, "structure": {"method": "A learned potential's quench, last relaxed in r²SCAN+rVV10 by our DFT code.", "cubic_cell_side_angstrom": 11.077, "positions_angstrom": {"Ge": [[10.82, 3.92, 8.11], [3.1, 6.5, 4.35], [1.91, 1.19, 5.15], [4.11, 3.86, 2.97], [8.93, 9.79, 7.99], [6.91, 9.18, 10.23], [1.61, 3.47, 0.78], [6.63, 9.12, 2.54], [8.65, 6.47, 1.56], [5.6, 4.89, 8.24], [1.26, 8.47, 4.15], [8.59, 1.82, 3.54]], "In": [[4.36, 8.16, 8.52], [8.46, 4.5, 6.16], [7.32, 10.31, 5.41], [5.65, 6.43, 1.08], [4.77, 3.17, 0.09], [6.12, 6.6, 5.55], [4.3, 9.82, 5.52], [3.58, 0.13, 10.65], [5.29, 2.58, 5.85], [2.85, 5.53, 9.97], [10.69, 8.66, 10.52], [5.91, 0.25, 8.22], [1.35, 10.11, 7.89], [2.43, 4.13, 6.19], [4.27, 0.56, 2.78], [8.26, 3.9, 10.21], [0.5, 6.33, 1.55], [3.21, 8.46, 1.0], [9.34, 7.82, 4.62], [0.71, 0.1, 1.95], [10.01, 1.19, 6.7], [10.76, 1.12, 10.11], [0.9, 6.84, 7.33], [2.53, 2.22, 8.53]], "O": [[2.6, 7.04, 8.64], [8.05, 9.23, 3.72], [0.63, 4.22, 2.23], [7.94, 0.13, 7.49], [5.05, 8.41, 2.03], [10.17, 4.28, 9.68], [1.21, 8.06, 0.65], [4.42, 3.8, 7.41], [8.65, 9.03, 9.56], [4.39, 1.35, 9.1], [0.84, 1.92, 0.64], [7.25, 7.3, 2.25], [4.94, 4.97, 9.88], [0.19, 8.45, 8.48], [0.74, 2.89, 5.47], [3.1, 3.08, 1.73], [5.61, 0.55, 6.17], [6.45, 4.25, 5.57], [5.78, 10.41, 3.59], [8.56, 0.94, 5.06], [6.15, 9.24, 8.51], [2.79, 10.63, 1.52], [5.04, 1.1, 0.9], [6.63, 2.7, 10.6], [0.35, 9.62, 3.3], [9.8, 7.0, 0.35], [7.26, 1.63, 2.49], [10.12, 1.43, 2.77], [0.23, 7.88, 5.44], [5.96, 8.69, 5.77], [2.82, 3.26, 10.36], [4.79, 6.37, 4.0], [3.3, 9.64, 7.36], [2.96, 8.4, 4.66], [2.45, 6.17, 5.97], [2.94, 4.6, 4.06], [9.84, 6.5, 2.91], [6.4, 7.56, 10.55], [2.99, 2.05, 6.33], [10.55, 5.34, 7.0], [5.32, 6.47, 7.5], [0.36, 2.18, 8.34], [3.11, 0.04, 4.5], [4.0, 9.24, 10.31], [7.81, 5.14, 0.82], [10.7, 10.52, 0.29], [1.73, 6.94, 3.22], [0.77, 0.19, 6.09], [5.32, 4.43, 1.86], [1.82, 0.35, 9.46], [7.28, 9.91, 1.05], [6.78, 11.0, 10.07], [3.6, 6.43, 0.69], [1.51, 1.58, 3.45], [8.97, 1.84, 10.88], [8.15, 6.4, 5.46], [1.22, 5.04, 0.06], [9.39, 3.05, 7.23], [9.17, 3.43, 4.14], [8.93, 9.09, 6.4], [1.62, 4.35, 8.11], [10.34, 10.86, 8.3], [7.3, 4.51, 8.3], [4.64, 2.43, 3.85]], "Sn": [[7.25, 1.05, 0.55], [0.05, 3.01, 3.6]]}}, "density": {"method": "The volume that VASP's r²SCAN+rVV10 gave after the learned potential's quench.", "known_error": "It was 4% from the measured density (root mean square) in 45 oxide glasses and dense films.", "g_per_cm3": 5.97}, "thermal_conductivity": {"method": "Calculated by the harmonic theory of Allen and Feldman, in r²SCAN+rVV10 without spin, by our plane-wave PAW DFT code. That relaxed the cell's atoms again at its volume, to 0.003 eV/Å, and found its force constants by perturbation theory, at 500 eV and Γ. They were interpolated to 4×4×4 wavevectors, with the long-ranged forces of the Born charges. A mode's diffusivity sums its couplings to the others by the heat flux, and we gave that sum's delta function a Gaussian's standard deviation of 1 meV, which is four spacings of the lower half of the modes. The modes have Bose–Einstein statistics, and the structure is frozen at every temperature. Anharmonicity, the long free paths of sound waves, any electrons' heat and a film's interfaces are left out.", "known_error": "It usually reads low, and it failed its check on films. For about 55 bulk oxide glasses at room temperature, it gave a median 0.8 of the measured value, and 0.65 to 1.1 for eight in ten. About a quarter of those were measured as diffusivities, which we multiplied by our own heat capacities. For 19 oxide and nitride films the median was 0.8 too, but that range was 0.5 to 1.6, and it predicted the changes between one laboratory's films no better than assuming none. In–Zn and In–Ga–Zn oxides read 0.45 to 0.75, and no oxide of Hf or Zr could be checked. Other temperatures are nearly unchecked, and the cold values can be much lower still, as Si₃N₄'s was at 100 K.", "at_300_k_w_per_m_k": 0.664, "along_x_y_and_z_at_300_k_w_per_m_k": [0.683, 0.647, 0.664], "by_temperature_w_per_m_k": {"100 K": 0.397, "150 K": 0.506, "200 K": 0.579, "250 K": 0.629, "300 K": 0.664, "400 K": 0.708, "500 K": 0.732, "600 K": 0.746}}, "dielectric_response": {"method": "Perturbation theory in r²SCAN+rVV10 by our DFT code, on a shifted 2×2×2 mesh, with the ions' part from the harmonic modes at Γ. One soft mode can dominate that part in a cell.", "known_error": "These weren't themselves checked against measurements. In 356 oxide cells both constants were a median 2% above those of a method in VASP, whose static constant erred by about 25% against measured oxides. That one was 1.6 to 1.8 times too high for five of nine films with much La or Zr, and only 0.4 to 0.6 of the four highest measured constants, those of Nb₂O₅, SrTa₂O₆, LaLuO₃ and a bismuth borate.", "electronic_dielectric_constant": 3.95, "static_dielectric_constant": 13.0, "mean_born_charges_e": {"Ge": 3.45, "In": 3.29, "O": -2.0, "Sn": 3.87}}, "run_times": ["r²SCAN+rVV10 relaxation, perturbation theory with a field and Allen–Feldman sums in our DFT code (102 atoms): 746 s on 16 vCPUs (AMD EPYC)."]}